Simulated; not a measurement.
{"formula": "DyFe2Ge2", "space_group": "I4/mmm", "property": "surface energy and work function", "of": {"face": "(1 0 3)", "termination": "Fe, with Ge at 0.25 Å beneath it as cut"}, "method": {"name": "r²SCAN on a slab", "program": "our DFT code", "known_error": "In our r²SCAN tests on four faces of Fe and Ni, work functions were 0.25 to 1.0 eV too low, and Fe's mean surface energy matched measurement; other magnets' are untested."}, "notes": ["The slab was started in the crystal's magnetic order, and no other was tried at the face.", "The surface stress is rough: in our test on one face of a metal, it went from 0.8 to 1.9 N/m with the mesh and the thickness.", "The moments are sizes, for each element's outermost atoms, however deep those lie. Each is within a sphere whose radius is about 0.4 of its atom's shortest bond, so a change in that bond at the face changes the value by that alone.", "The slab is bare and stoichiometric. A learned potential (PET-OMat) chose its cut and starting positions, from which r²SCAN relaxed it. A reconstruction may have been missed, and no other thickness was tried.", "The remaining notes are on the crystal's structure and ground state.", "Dy is calculated as trivalent, with its 4f electrons held in the core, so their moment and levels are left out. Its PAW file is pslibrary's, regenerated with an added f projector that was set by agreement with VASP.", "r²SCAN can give a metal moments that are too large, or that the real one lacks, and can choose the wrong order."], "values": {"surface_energy_J_per_m2": 1.25, "work_function_eV": 4.08, "tensile_surface_stress_averaged_over_directions_N_per_m": 0.8, "outer_atoms_move_out_from_slab_middle_A": {"Fe": -0.47}, "moment_within_spheres_of_topmost_atoms_μB": {"Fe": 2.71}, "their_moment_within_spheres_in_the_crystal_μB": {"Fe": 2.76}}, "structure": {"cell": {"a": 3.91, "c": 10.864}, "sites": [["Dy", "2a", 0, 0, 0], ["Fe", "4d", 0, 0.5, 0.25], ["Ge", "4e", 0, 0, 0.386]], "relaxed_in": "r²SCAN", "starting_structure": "a measured one from the Crystallography Open Database", "slab": {"atoms": 20, "thickness_A": 10.6, "surface_cell": {"a": 3.91, "b": 8.23, "gamma": 103.7}}}, "ground_state": {"method": "r²SCAN", "program": "our DFT code", "energy_above_hull_meV_per_atom": 0, "magnetic_order_without_4f_moments": "ferromagnetic"}, "notes_on_the_results": {"notes": ["The cut breaks 19.2 Dy–Fe (3.35 Å), 12.8 Dy–Ge (3.03 Å), 6.4 Fe–Fe (2.76 Å), 6.4 Fe–Ge (2.45 Å) and 3.2 Ge–Ge (2.48 Å) bonds per nm², for the two new faces together."]}, "run_times": {"this_property": ["The learned potential PET-OMat, first guess at the structure, which DFT may not use (5 atoms): 9 s on 4 vCPUs (Intel Xeon).", "The learned potential PET-OMat, screening and relaxations of candidate slabs, 3 runs (at most 96 atoms): from 24 s (1 face) to 2.4 min (12 faces) on 16 vCPUs, summing to 3.4 min.", "Our DFT code, r²SCAN relaxation in a fixed cell, 5 runs (spin-polarised, cell with vacuum, 5 steps): from 14 s (10 atoms, 100 k-points) to 4.3 min (15 atoms, 60 k-points) on 16 vCPUs, summing to 10 min.", "Our DFT code, r²SCAN single point, 7 runs (spin-polarised): from 28 s (5 atoms, 3,528 k-points) to 5.2 min (15 atoms, 196 k-points, cell with vacuum) on 16 vCPUs, summing to 13 min.", "Our DFT code, r²SCAN single point, 3 runs (spin-polarised): from 75 s (5 atoms, 2,352 k-points) to 2.6 min (5 atoms, 2,450 k-points) on 4 vCPUs (Intel Xeon), summing to 5.4 min.", "Together these used 7.5 vCPU-hours.", "These runs were for 5 cuts of its faces together."]}}